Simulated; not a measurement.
{"title": "A matched pair for the selective deposition of Ru: Ru(tmm)(CO)₃, with SiMe₃(NMe₂) as the inhibitor, on Ta(110) and on SiO₂", "precursor": "Ru(tmm)(CO)₃ [tricarbonyl(trimethylenemethane)ruthenium]", "inhibitor": "SiMe₃(NMe₂) [(dimethylamino)trimethylsilane]", "co-reactant": "H₂ [hydrogen]", "series": ["Selective deposition: Ru(tmm)(CO)₃ [tricarbonyl(trimethylenemethane)ruthenium], after SiMe₃(NMe₂) [(dimethylamino)trimethylsilane], on two surfaces. The first is each member in turn, and the second is amorphous SiO₂ with 4.1 OH per nm²"], "method": "Plane-wave PAW DFT, on periodic slabs. Learned potentials quenched any glass and proposed the poses and paths, and r²SCAN+rVV10 refined the lowest, so it gives the structures, bond lengths and charges. The other functionals' energies are single points on those structures, with hybrids only where the slab has a gap. A lower pose or path may exist, and only a few sorts of first reaction were searched. On a layer those were up to three sorts at what is left of the surface, and one attack on the inhibitor.", "known_errors": "Such calculations failed our test of whether they predict a measured selectivity. A kinetic rule, which we fixed beforehand, turned their energies into a call of growth on one surface, on the other, or with no selectivity. It was right for 22 of 50 published cases (44%), where always saying “no selectivity” is right for 25. Of the 25 selective cases it got 6 and had 3 backwards, and it called 9 of the other 25 selective. Where all the functionals agreed it was right for 19 of 38. On 24 further cases it got 11, as does that same guess. This tests the slabs, the energies and that rule together, and says nothing of any one energy's accuracy. The simpler comparisons of rates that are given here weren't tested themselves, and neither they nor the methods' agreement should be read as a forecast of whether or where a film grows. Each surface is one small, ideal patch, which is taken to stay as it is. A rate is that of the most reactive site that was found, however scarce, so a face with few such sites can seem as reactive as one with many. Steps, grain boundaries, dirt, later reactions, the precursor's decomposition in the gas and the growth of nuclei are left out, so a ratio of first steps' rates isn't a film's selectivity. This method's transition states missed our check against measurements: r²SCAN+rVV10 put 18 of 19, mostly of small molecules on silicon and metals, lower against the gas than experiments do, and was off by 0.38 eV on average (76% of their mean size, or 3.7 decades in a rate at 250 °C), and rev-vdW-DF2 by 0.30 eV (59%). A second check judged r²SCAN+rVV10's mean errors by pass marks that we fixed beforehand. Its measurements are mostly of small molecules, and its desorptions mostly of weakly bound ones, near 200 K. The 55 free-energy barriers to desorption from metals were 22% off, mostly too high, which passes, but is no better than guessing one value for all (rev-vdW-DF2 was 30% off, mostly too low, and misses). Without Au and Ag r²SCAN+rVV10's error is 32%, which would miss. The 31 on bare oxides and graphite were 18% off, which passes (rev-vdW-DF2 was 29% off, and misses). The 20 prefactors of desorption were 1.5 decades off, mostly too high, which only just passes, but is no better than guessing one value for all. The 16 free-energy barriers to a first reaction on metals were 26% off, mostly too low, which misses (rev-vdW-DF2 was 26% off, mostly too low, and misses). The 14 free-energy barriers to a layer's decomposition on metals were 51% off, mostly too high, which misses, and is no better than guessing one value for all (rev-vdW-DF2 was 50% off, and misses). The worst was four times too high, in a perfect layer that left its fragments no free site, and 3 more layers gave no value. The 10 chances that a precursor reacts at a collision were 4.2 decades off, too high in 8, which misses, and is no better than guessing one value for all (rev-vdW-DF2 was 4.0 decades off, too high in 8, and misses). About half of those references are our estimates from the dose that saturates a face, whereas the calculation is for its best site. The 12 chances that H₂ or CH₄ reacts at a collision with a metal were 1.6 decades off, too high in 12, which passes (rev-vdW-DF2 was 1.0 decades off, too high in 10, and passes). The 43 full layers' densities were 27% off, which misses. On metals the outcome was right for 42 of 43 molecules that react on heating, and 18 of 27 that leave whole, which misses. Another 5 of its slowest cases hadn't ended. No rate was checked for a precursor of Mo, Ru or Hf, on a native oxide, or for any precursor on a layer. The SiO₂ slab isn't in its lowest form. The values here count from the slab as it was prepared, unless they say otherwise.", "definitions": "Energies are electronic ones, in eV, with no zero-point term. A binding energy, a top and a reaction energy count from the surface and the molecule apart, and are negative where they lie lower. A reaction's top is its highest saddle, or what stands in for one, and its products may lie higher still. Its barrier is that top above the whole molecule's bound state, as it's given. No barrier was searched between that state and the gas or a path's start, so the desorption barrier is taken as the binding's size. A reaction's values are those of the site where its path was followed, and its product may lie lower at another. A table of the fastest reaction's rates takes each method's own fastest at each temperature. But on a layer each reaction's way in from the gas was followed too, and gives the top where it's the harder step. A layer's loss counts from the intact layer, with any co-reactant apart. It's that of one of the better-held molecules, so a weaker one may go sooner, and the last ones later. A method that has no value for it is given r²SCAN+rVV10's in the fates. Those and the uptakes are a freshly dosed layer's, before any co-reactant. A star marks what is bound to the surface, and ·H a molecule or ligand that has taken up a hydrogen.", "rates": {"about": "Rates are by transition-state theory, from each named method's energies on r²SCAN+rVV10's structures, with a value for each temperature. The spread is the range of the methods' logarithms. rev-vdW-DF2 and optB88-vdW are close kin, so their agreement shows little. Gases are ideal, with their translation, rigid rotation, symmetry number and spin. Calculated vibrations are r²SCAN+rVV10's harmonic ones, of the whole molecule and of the surface's light atoms that it engages. A small imaginary one counts as real, and any under 50 cm⁻¹ is raised to that. Estimated vibrations come from a rule of ours, which turns a gas's rigid motions into soft vibrations and is fitted to calculated ones, so their prefactors are only typical ones. On 919 calculated states, most of them outside that fit, it misses the free energy's thermal part by 12% on average (about 13-fold in a rate at 280 °C), and by far more with bulky ligands, so it's shifted to match a like calculated state where there is one. For a bulky precursor that is bonded or reacting on an insulator's layer, that shift instead comes from fits of ours to how tightly its structure is held, made on about 4,000 calculated states. With each face left out in turn, they miss those states' thermal part by 5% on average (about threefold in a rate at 250 °C). They're less sure in the most crowded states, and at a top that is no saddle. On a conductor's layer the same fits are used, and are less sure, since they were made on insulators. They're corrected there by half of their mean miss on the clean face, for that precursor or else for others. Every site is taken to cover 0.2 nm², to match the calculated one, to ignore its neighbours and to trap each molecule that strikes it while it's empty. Desorption follows from that by detailed balance. “At once” marks a constant over kT/h, about 10¹³ s⁻¹, where this theory fails and no spread is given. A reaction's rate is how fast an unreacted site is converted for good, if that were its only reaction. A product can fall back until its by-product leaves, or until a further step uses it up, which is assumed to take a second. Only the time that a site spends unreacted is counted, so a rate can exceed that step's. A layer's group that leaves as a molecule counts as lost only once it's in the gas. An H atom that splits off an arriving molecule on a metal is assumed not to return. The rate includes the wait for a molecule, so it can't exceed the collisions, and methods that all reach that limit may still differ on the barrier. Tunnelling, other conformers and a weakly bound molecule's free gliding are left out, so the spread isn't the whole error. These are single steps on an ideal face, and not rates of growth.", "celsius": [150, 250, 350], "pressures_Pa": {"precursor": 10, "inhibitor": 100, "co-reactant": 100}}, "surfaces": {"Ta(110)": {"is": "bare Ta(110)", "work_function_eV": {"r²SCAN+rVV10": 4.98}}, "SiO₂": {"is": "amorphous SiO₂ with 4.1 OH per nm²", "note": "This is one patch of 1.5 nm² of one glass, whose sites differ from each other and from other patches'. It has strained small rings, and hollows about 5 Å deep.", "its_form_here": "These are the values of another form of the surface, 0.02 eV below the prepared one in r²SCAN+rVV10, to which it relaxed once a molecule was taken off.", "slab's_band_edges_from_the_vacuum_eV": {"r²SCAN+rVV10": {"highest_filled": -7.92, "lowest_empty": -1.73}, "HSE06-D3(BJ)": {"highest_filled": -8.86, "lowest_empty": -1.55}}}}, "precursor_on_the_clean_surfaces": {"Ta(110)": {"doubts": ["Some of these results are doubtful; see the notes after them."], "whole_molecule": {"held_by": "12 bonds between its C and the face's Ta, 4 bonds between its Ru and the face's Ta and 6 bonds between its O and the face's Ta", "shortest_distances_Å": {"its C to the face's Ta": 2.15, "its O to the face's Ta": 2.24}, "its_most_stretched_bond": "Ru–C, by 75%", "bader_charge_of_the_bound_molecule_e": -4.31, "binding_energy_eV": {"r²SCAN+rVV10": -8.27, "rev-vdW-DF2": -7.0, "optB88-vdW": -6.72, "spread": "1.55 eV (19%)"}, "vibrations": "calculated", "desorption": {"log10_prefactor_per_second_at_250_C": 20.3, "log10_rate_constant_per_second": {"r²SCAN+rVV10": [-80.0, -60.8, -47.8], "rev-vdW-DF2": [-64.9, -48.6, -37.5], "optB88-vdW": [-61.6, -45.9, -35.3], "spread": [18.4, 14.9, 12.5]}}}, "fastest_reaction_by_r²SCAN+rVV10_at_250_C": {"equation": "Ru(tmm)(CO)₃ → C₇H₅O₃Ru* + H*, by C–H scission", "sort": "scission of one of its C–H bonds", "lengths_at_its_top_Å": {"C–H, parting": 1.5}, "bader_charge_of_the_gas's_atoms_at_its_end_e": -5.16, "reaction_energy_eV": {"r²SCAN+rVV10": -9.0, "rev-vdW-DF2": -7.6, "optB88-vdW": -7.3, "spread": "1.70 eV (19%)"}, "vibrations": "calculated"}, "other_reactions": [{"equation": "Ru(tmm)(CO)₃ → Ru(tmm)(CO)₂* + CO*", "notes_on_the_results": {"doubts": ["No path was found."]}}], "notes_on_the_results": {"doubts": ["The bound molecule has a bond far longer than in the gas (Ru–C, by 75%), so it's only loosely called whole. Its binding, and the barriers that count from it, are those of a molecule that has already opened or partly come apart.", "No result was reached for scission of its Ru–CO bond, which might be fast."]}}, "SiO₂": {"cell": "1.45 nm², 101 atoms before the gas, 1×1 k-points and 540 eV", "whole_molecule": {"held_by": "1 hydrogen bond between its O and the face's H", "shortest_distances_Å": {"its O to the face's H": 2.04}, "bader_charge_of_the_bound_molecule_e": 0.04, "binding_energy_eV": {"r²SCAN+rVV10": -0.86, "rev-vdW-DF2": -0.73, "optB88-vdW": -1.06, "HSE06-D3(BJ)": -0.93, "ωB97M-V": -0.89, "spread": "0.33 eV (38%)"}, "vibrations": "calculated", "desorption": {"log10_prefactor_per_second_at_250_C": 17.6, "log10_rate_constant_per_second": {"r²SCAN+rVV10": [8.8, 10.5, 11.6], "rev-vdW-DF2": [10.3, 11.7, 12.7], "optB88-vdW": [6.3, 8.5, 9.9], "HSE06-D3(BJ)": [7.9, 9.8, 11.0], "ωB97M-V": [8.4, 10.2, 11.4], "spread": [4.0, 3.2, 2.8]}}}, "fastest_reaction_by_r²SCAN+rVV10_at_250_C": {"equation": "O–H* + Ru(tmm)(CO)₃ → O–Ru(CO)₃(tmm·H)*", "doubts": ["Some of these results are doubtful; see the notes after them."], "sort": "addition of the face's O–H to its tmm ligand and its Ru", "lengths_at_its_top_Å": {"O–H, parting": 1.51, "H–C, forming": 1.3, "Ru–O, forming": 3.41}, "bader_charge_of_the_gas's_atoms_at_its_end_e": 0.73, "reaction_energy_eV": {"r²SCAN+rVV10": -1.23, "rev-vdW-DF2": -1.05, "optB88-vdW": -1.39, "HSE06-D3(BJ)": -1.19, "ωB97M-V": -1.33, "spread": "0.34 eV (28%)"}, "vibrations": "calculated", "log10_prefactor_per_second_at_250_C": 12.0, "notes_on_the_results": {"doubts": ["By r²SCAN+rVV10 at 250 °C its product mostly falls back, so its rate rests on the assumed further step, and would be higher if that is quicker.", "Its reaction energy is that of a lower form of the product, to which no way was calculated."]}}, "other_reactions": [{"equation": "Ru(tmm)(CO)₃ → Ru(tmm)(CO)₂* + CO", "doubts": ["Some of these results are doubtful; see the notes after them."], "r²SCAN+rVV10": {"reaction_energy_with_the_by_product_in_the_gas_eV": 0.93}, "notes_on_the_results": {"doubts": ["Its saddle is very loose, or another motion's."]}}]}}, "inhibitor_on_the_clean_surfaces": {"Ta(110)": {"whole_molecule": {"held_by": "1 bond between its N and the face's Ta", "shortest_distances_Å": {"its N to the face's Ta": 2.39}, "its_most_stretched_bond": "Si–N, by 6%", "bader_charge_of_the_bound_molecule_e": -0.13, "binding_energy_eV": {"r²SCAN+rVV10": -1.22, "rev-vdW-DF2": -0.94, "optB88-vdW": -1.03, "spread": "0.28 eV (23%)"}, "vibrations": "calculated", "desorption": {"log10_prefactor_per_second_at_250_C": 18.4, "log10_rate_constant_per_second": {"r²SCAN+rVV10": [4.7, 7.3, 9.1], "rev-vdW-DF2": [7.9, 9.9, 11.3], "optB88-vdW": [6.8, 9.1, 10.5], "spread": [3.2, 2.6, 2.2]}}}, "fastest_reaction_by_r²SCAN+rVV10_at_250_C": {"equation": "SiMe₃(NMe₂) → C₅H₁₄NSi* + H*, by C–H scission", "doubts": ["Some of these results are doubtful; see the notes after them."], "sort": "scission of one of its C–H bonds", "lengths_at_its_top_Å": {"C–H, parting": 1.33}, "bader_charge_of_the_gas's_atoms_at_its_end_e": -1.38, "reaction_energy_eV": {"r²SCAN+rVV10": -2.93, "rev-vdW-DF2": -2.35, "optB88-vdW": -2.31, "spread": "0.62 eV (21%)"}, "vibrations": "calculated", "log10_prefactor_per_second_at_250_C": 11.5, "notes_on_the_results": {"doubts": ["Its reaction energy is that of a lower form of the product, to which no way was calculated."]}}, "other_reactions": [{"equation": "SiMe₃(NMe₂) → SiMe₃* + NMe₂*", "doubts": ["Some of these results are doubtful; see the notes after them."], "r²SCAN+rVV10": {"reaction_energy_eV": -2.4}, "notes_on_the_results": {"doubts": ["Its saddle is DFT's version of a proposed path's top, and wasn't joined to the reactants and the product, so a higher one may lie on the way.", "On its path the molecule comes near its periodic image, so the values include that contact."]}}]}, "SiO₂": {"cell": "1.45 nm², 101 atoms before the gas, 1×1 k-points and 540 eV", "whole_molecule": {"held_by": "1 hydrogen bond between its N and the face's H", "shortest_distances_Å": {"its N to the face's H": 1.61}, "its_most_stretched_bond": "Si–N, by 3%", "bader_charge_of_the_bound_molecule_e": 0.12, "binding_energy_eV": {"r²SCAN+rVV10": -1.08, "rev-vdW-DF2": -1.06, "optB88-vdW": -1.3, "HSE06-D3(BJ)": -1.18, "ωB97M-V": -1.06, "spread": "0.24 eV (22%)"}, "vibrations": "calculated", "desorption": {"log10_prefactor_per_second_at_250_C": 18.4, "log10_rate_constant_per_second": {"r²SCAN+rVV10": [6.5, 8.8, 10.3], "rev-vdW-DF2": [6.8, 9.0, 10.5], "optB88-vdW": [4.0, 6.7, 8.6], "HSE06-D3(BJ)": [5.4, 7.9, 9.6], "ωB97M-V": [6.9, 9.1, 10.6], "spread": [2.9, 2.4, 2.0]}}}, "fastest_reaction_by_r²SCAN+rVV10_at_250_C": {"equation": "O–H* + SiMe₃(NMe₂) → O–SiMe₃* + HNMe₂", "doubts": ["Some of these results are doubtful; see the notes after them."], "sort": "exchange of its NMe₂ with the face's O–H", "lengths_at_its_top_Å": {"O–H, parting": 2.16, "H–N, forming": 1.02, "Si–O, forming": 1.93}, "reaction_energy_with_the_by_product_in_the_gas_eV": {"r²SCAN+rVV10": -0.99, "rev-vdW-DF2": -0.92, "optB88-vdW": -1.02, "HSE06-D3(BJ)": -1.01, "ωB97M-V": -1.0, "spread": "0.10 eV (10%)"}, "desorption_barrier_of_the_by_product_eV": {"r²SCAN+rVV10": 0.51, "rev-vdW-DF2": 0.47, "optB88-vdW": 0.66, "HSE06-D3(BJ)": 0.54, "ωB97M-V": 0.54, "spread": "0.19 eV (37%)"}, "vibrations": "calculated", "log10_prefactor_per_second_at_250_C": 12.1, "notes_on_the_results": {"doubts": ["An approximate top stands in for its transition state, so its rate is rough.", "Its top is a saddle that a separate search of ours found, and wasn't converged again here."]}}}}, "inhibitor_layers": {"Ta(110)": {"form": "a layer of SiC₅H₁₄N from SiMe₃(NMe₂), held by C–Ta and N–Ta bonds (SiMe₃(NMe₂) → SiC₅H₁₄N* + ½ H₂)", "doubts": ["Some of these results are doubtful; see the notes after them."], "molecules_in_the_cell": 2, "molecules_per_nm2": 1.6, "height_Å": 5.4, "bonds_to_the_face": {"C–Ta": {"for_each_molecule": 3.0, "mean_Å": 2.42}, "N–Ta": {"for_each_molecule": 1.0, "mean_Å": 2.44}}, "share_of_the_face_hidden_from_above": 0.69, "widest_opening_from_above_Å": 3.3, "widest_opening_with_one_missing_Å": 6.7, "energy_of_adding_the_first_eV": {"r²SCAN+rVV10": -1.9, "rev-vdW-DF2": -1.44, "optB88-vdW": -1.39, "spread": "0.51 eV (27%)"}, "loss_by_heat": {"equation": "C₅H₁₄NSi* → CH₂* + C₄H₁₂NSi*", "doubts": ["Only the scission of one of each molecule's Si–C bonds was searched. Its other bonds may part far sooner.", "Some of these results are doubtful; see the notes after them."], "reaction_energy_eV": {"r²SCAN+rVV10": -0.89, "rev-vdW-DF2": -0.81, "optB88-vdW": -0.77, "spread": "0.12 eV (13%)"}, "vibrations": "estimated", "log10_rate_of_crossing_its_top_per_molecule_per_second": {"r²SCAN+rVV10": [7.1, 8.3, 9.2], "rev-vdW-DF2": [8.7, 9.6, 10.2], "optB88-vdW": [9.3, 10.1, 10.6], "spread": [2.2, 1.8, 1.4]}, "notes_on_the_results": {"doubts": ["Its top has no imaginary vibration among the atoms that were moved, so it's very flat, or needs more of the face to move.", "In C₅H₁₄NSi* → CH₂* + C₄H₁₂NSi* nothing was followed to the gas. Its products lie where the path ended, which may be far above their lowest places. So the molecule may decompose nearly as fast as it crosses that top."]}}, "notes_on_the_results": {"doubts": ["The program warned of the cell with 3 molecules (density in vacuum)."]}}, "SiO₂": {"form": "a layer of SiC₃H₉ from SiMe₃(NMe₂), held by Si–O bonds, in place of some of the face's H (SiMe₃(NMe₂) + H* → SiC₃H₉* + C₂H₇N)", "molecules_in_the_cell": 4, "molecules_per_nm2": 2.8, "height_Å": 3.1, "bonds_to_the_face": {"Si–O": {"for_each_molecule": 1.0, "mean_Å": 1.67}}, "share_of_the_face_hidden_from_above": 0.79, "widest_opening_from_above_Å": 3.2, "widest_opening_with_one_missing_Å": 5.1, "face's_protons_left_in_the_cell": {"O–H": 2}, "energy_of_adding_the_first_eV": {"r²SCAN+rVV10": -1.06, "rev-vdW-DF2": -0.97, "optB88-vdW": -1.11, "HSE06-D3(BJ)": -1.12, "ωB97M-V": -1.06, "spread": "0.15 eV (14%)"}, "loss_by_heat": {"equation": "C₃H₉OSi* + H* → C₃H₁₀OSi", "doubts": ["Some of these results are doubtful; see the notes after them."], "reaction_energy_with_the_by_product_in_the_gas_eV": {"r²SCAN+rVV10": 2.16, "rev-vdW-DF2": 1.95, "optB88-vdW": 2.21, "HSE06-D3(BJ)": 2.31, "ωB97M-V": 2.17, "spread": "0.36 eV (17%)"}, "vibrations": "calculated and estimated", "log10_rate_per_molecule_per_second": {"r²SCAN+rVV10": [-5.6, -1.4, 1.1], "rev-vdW-DF2": [-3.7, -0.4, 1.9], "optB88-vdW": [-6.0, -1.5, 1.2], "HSE06-D3(BJ)": [-7.2, -2.5, 0.2], "ωB97M-V": [-5.7, -1.7, 0.8], "spread": [3.5, 2.1, 1.7]}, "notes_on_the_results": {"doubts": ["Its top has no imaginary vibration among the atoms that were moved, so it's very flat, or needs more of the face to move.", "A path with a saddle 0.28 eV lower was passed over, for its poorer product or its other stages.", "The step C₃H₉OSi* + H* → C₃H₁₀OSi uses up a cell's 2 remaining acidic H, so by itself it can take at most 2 of its 4 molecules, and only thins the layer.", "The layer is crowded, in that its weakest molecule gains 0.4 eV less than a lone one in r²SCAN+rVV10. Any one molecule's loss can relieve that, so a fast loss may only thin the layer."]}}, "loss_by_H₂": {"equation": "C₃H₉Si* + H₂ → C₃H₁₀Si + H*", "doubts": ["Some of these results are doubtful; see the notes after them."], "reaction_energy_with_the_by_product_in_the_gas_eV": {"rev-vdW-DF2": 1.13, "optB88-vdW": 1.4, "HSE06-D3(BJ)": 1.21, "ωB97M-V": 1.29}, "vibrations": "calculated", "log10_rate_per_molecule_per_second": {"rev-vdW-DF2": [-24.9, -19.4, -15.7], "optB88-vdW": [-25.6, -20.0, -16.1], "HSE06-D3(BJ)": [-25.7, -16.2], "ωB97M-V": [-27.4, -21.4, -17.4]}, "notes_on_the_results": {"doubts": ["The layer is crowded, in that its weakest molecule gains 0.4 eV less than a lone one in r²SCAN+rVV10. Any one molecule's loss can relieve that, so a fast loss may only thin the layer."]}}}}, "precursor_on_a_full_layer": {"Ta(110)": {"note": "These take the layer as given, though r²SCAN+rVV10 doesn't show it to stay at 150 or 250 or 350 °C.", "doubts": ["Some of these results are doubtful; see the notes after them."], "not_searched": ["No further reaction was searched, since in the learned potential the precursor reacts freely with the face itself."], "whole_molecule": {"held_by": "bonding of its C to the face's Ta, bonding of its Ru to the face's Ta, bonding of its O to the face's Ta and bonding of its H to the face's Ta", "shortest_distances_Å": {"its C to the face's Ta": 2.08}, "height_of_its_Ru_above_the_undisturbed_layer's_highest_heavy_atom_Å": -2.0, "bader_charge_of_the_bound_molecule_e": -4.53, "binding_energy_eV": {"r²SCAN+rVV10": -6.75, "rev-vdW-DF2": -5.8, "optB88-vdW": -5.79, "spread": "0.96 eV (14%)"}, "vibrations": "estimated", "desorption": {"log10_prefactor_per_second_at_250_C": 20.7, "log10_rate_constant_per_second": {"r²SCAN+rVV10": [-59.3, -44.0, -33.6], "rev-vdW-DF2": [-47.9, -34.8, -25.9], "optB88-vdW": [-47.8, -34.7, -25.8], "spread": [11.5, 9.3, 7.8]}}}, "fastest_reaction_by_r²SCAN+rVV10_at_250_C": {"equation": "Ru(tmm)(CO)₃ → C₇H₅O₃Ru* + H*, by C–H scission", "doubts": ["Some of these results are doubtful; see the notes after them."], "sort": "scission of one of its C–H bonds", "lengths_at_its_top_Å": {"C–H, parting": 1.56}, "reaction_energy_eV": {"r²SCAN+rVV10": -7.5, "rev-vdW-DF2": -6.44, "optB88-vdW": -6.42, "spread": "1.08 eV (14%)"}, "vibrations": "estimated", "log10_prefactor_per_second_at_250_C": 12.8, "notes_on_the_results": {"doubts": ["The search moved inhibitors by up to 2.1 Å across the face, and the energies include that. No barrier to those moves was calculated, so the layer may block more than this shows."]}}, "notes_on_the_results": {"doubts": ["It counts as whole here, but has taken so much charge from the surface that it has all but reacted.", "The search moved inhibitors by up to 2.0 Å across the face, and the energies include that. No barrier to those moves was calculated, so the layer may block more than this shows."]}}, "SiO₂": {"note": "These take the layer as given, though r²SCAN+rVV10 doesn't show it to stay at 350 °C.", "cell": "1.45 nm², with 149 atoms in the slab and its layer, 1×1 k-points and a cutoff of 540 eV", "not_searched": ["No attack on the inhibitor was searched, since none of the usual sorts suits it and this precursor."], "whole_molecule": {"held_by": "no bond or hydrogen bond, going by distances", "shortest_distances_Å": {"its O to the face's Si": 3.42}, "height_of_its_Ru_above_the_undisturbed_layer's_highest_heavy_atom_Å": 1.5, "bader_charge_of_the_bound_molecule_e": -0.02, "binding_energy_eV": {"r²SCAN+rVV10": -0.53, "rev-vdW-DF2": -0.45, "optB88-vdW": -0.72, "HSE06-D3(BJ)": -0.57, "ωB97M-V": -0.59, "spread": "0.27 eV (51%)"}, "vibrations": "estimated", "desorption": {"log10_rate_constant_per_second": {"r²SCAN+rVV10": [12.6, "at once", "at once"], "rev-vdW-DF2": ["at once", "at once", "at once"], "optB88-vdW": [10.3, 11.7, 12.6], "HSE06-D3(BJ)": [12.1, "at once", "at once"], "ωB97M-V": [11.8, 12.9, "at once"]}}}, "other_reactions": [{"equation": "O–H* + Ru(tmm)(CO)₃ → O–Ru(CO)₃(tmm·H)*", "doubts": ["Some of these results are doubtful; see the notes after them."], "r²SCAN+rVV10": {"reaction_energy_eV": 1.49}, "notes_on_the_results": {"doubts": ["At 250 °C its product mostly falls back.", "Its saddle wasn't followed down to the reactants and the products."]}}]}}, "precursor_on_a_layer_with_one_molecule_missing": {"Ta(110)": {"note": "These take the layer as given, though r²SCAN+rVV10 doesn't show it to stay at 150 or 250 or 350 °C.", "doubts": ["Some of these results are doubtful; see the notes after them."], "not_searched": ["No further reaction was searched, since in the learned potential the precursor reacts freely with the face itself."], "whole_molecule": {"held_by": "bonding of its C to the face's Ta, bonding of its O to the face's Ta and bonding of its Ru to the face's Ta", "shortest_distances_Å": {"its C to the face's Ta": 2.15}, "height_of_its_Ru_above_the_undisturbed_layer's_highest_heavy_atom_Å": -2.0, "bader_charge_of_the_bound_molecule_e": -4.5, "binding_energy_eV": {"r²SCAN+rVV10": -8.2, "rev-vdW-DF2": -6.97, "optB88-vdW": -6.76, "spread": "1.44 eV (18%)"}, "vibrations": "estimated", "desorption": {"log10_prefactor_per_second_at_250_C": 19.7, "log10_rate_constant_per_second": {"r²SCAN+rVV10": [-78.4, -59.7, -46.9], "rev-vdW-DF2": [-63.9, -47.9, -37.0], "optB88-vdW": [-61.4, -45.8, -35.3], "spread": [17.0, 13.9, 11.6]}}}, "fastest_reaction_by_r²SCAN+rVV10_at_250_C": {"equation": "Ru(tmm)(CO)₃ → C₇H₅O₃Ru* + H*, by C–H scission", "sort": "scission of one of its C–H bonds", "lengths_at_its_top_Å": {"C–H, parting": 1.51}, "reaction_energy_eV": {"r²SCAN+rVV10": -8.92, "rev-vdW-DF2": -7.58, "optB88-vdW": -7.34, "spread": "1.58 eV (18%)"}, "vibrations": "estimated", "log10_prefactor_per_second_at_250_C": 12.4}, "other_reactions": [{"equation": "Ru(tmm)(CO)₃ → its products* (Ru–C parted)", "doubts": ["Some of these results are doubtful; see the notes after them."], "r²SCAN+rVV10": {"reaction_energy_eV": -6.81}, "notes_on_the_results": {"doubts": ["No barrier was found.", "At 250 °C its product mostly falls back.", "That nothing hinders its way from the gas is the learned potential's finding alone."]}}], "notes_on_the_results": {"doubts": ["It counts as whole here, but has taken so much charge from the surface that it has all but reacted."]}}, "SiO₂": {"note": "These take the layer as given, though r²SCAN+rVV10 doesn't show it to stay at 350 °C.", "cell": "1.45 nm², with 137 atoms in the slab and its layer, 1×1 k-points and a cutoff of 540 eV", "not_searched": ["No attack on the inhibitor was searched, since none of the usual sorts suits it and this precursor."], "whole_molecule": {"held_by": "no bond or hydrogen bond, going by distances", "shortest_distances_Å": {"its H to the face's Si": 3.04}, "height_of_its_Ru_above_the_undisturbed_layer's_highest_heavy_atom_Å": 0.5, "bader_charge_of_the_bound_molecule_e": -0.01, "binding_energy_eV": {"r²SCAN+rVV10": -0.66, "rev-vdW-DF2": -0.52, "optB88-vdW": -0.85, "HSE06-D3(BJ)": -0.64, "ωB97M-V": -0.72, "spread": "0.33 eV (50%)"}, "vibrations": "estimated", "desorption": {"log10_prefactor_per_second_at_250_C": 17.6, "log10_rate_constant_per_second": {"r²SCAN+rVV10": [11.0, 12.3, "at once"], "rev-vdW-DF2": [12.6, "at once", "at once"], "optB88-vdW": [8.8, 10.5, 11.6], "HSE06-D3(BJ)": [12.4, "at once"], "ωB97M-V": [10.4, 11.8, 12.7]}}}, "fastest_reaction_by_r²SCAN+rVV10_at_250_C": {"equation": "O–H* + Ru(tmm)(CO)₃ → O–Ru(CO)₃(tmm·H)*", "doubts": ["Some of these results are doubtful; see the notes after them."], "sort": "addition of the face's O–H to its tmm ligand and its Ru", "lengths_at_its_top_Å": {"O–H, parting": 1.6, "H–C, forming": 1.22, "Ru–O, forming": 3.1}, "reaction_energy_eV": {"rev-vdW-DF2": 0.03, "optB88-vdW": -0.38, "HSE06-D3(BJ)": -0.05, "ωB97M-V": -0.35}, "vibrations": "estimated", "log10_prefactor_per_second_at_250_C": 12.5, "notes_on_the_results": {"doubts": ["By r²SCAN+rVV10 at 250 °C its product mostly falls back, so its rate rests on the assumed further step, and would be higher if that is quicker."]}}, "other_reactions": [{"equation": "Ru(tmm)(CO)₃ → Ru(tmm)(CO)₂* + CO", "r²SCAN+rVV10": {"reaction_energy_with_the_by_product_in_the_gas_eV": 1.1}}]}}, "comparison": {"about": "These are calculated steps on ideal slabs, and no forecast of whether or where a film grows, even where the methods agree. A rule that we built on such steps called 22 of 50 published cases of selective deposition rightly (44%), where always saying “no selectivity” gets 25. What follows comes from the same states as the rates above. The precursor's uptake is how often an empty site gains it for at least a second. Where the bound molecule stays that long, every collision is assumed to count, less any that a calculated saddle before that state turns back. Otherwise it's the collisions times the chance of its likeliest reaction that leaves its central atom there. It has a range where a product can fall back or carry that atom off, or where the whole molecule, if it ignored its neighbours, would fill most sites but leaves within a second, as the further step that uses that state up takes a second or no time. Where r²SCAN+rVV10 has a by-product leave within that second, its calculated exit is the further step, and gives no range. By our own criterion the inhibitor stays where a lone molecule takes the layer's form within 100 s at 100 Pa, and then can't return to the gas within a second. A form that loses an H to a metal, or an acidic one to a bare metallic nitride's N or a metal's adsorbed O (whose hop to the metal is assumed), stays instead unless it's over 0.2 eV uphill in free energy, with that H adsorbed or gone as H₂ at 0.1 Pa, and always where we lack the H's energy. The layer is then taken to be complete, unless heat removes one of its molecules, or takes one over the top of a scission on a metal (other than a β hydrogen's), within a second, which may only thin it, and the precursor then has no rate. Nor has it where a form that wouldn't last crosses such a top, or loses one of two fragments other than H, sooner than it returns to the gas. Otherwise, where no form stays the surface is taken to be clean, though a few molecules may still break there, and where only another form does, whose layer wasn't calculated, the precursor has no rate. A layer is full by our own cut-off on what a further molecule gains, and a missing molecule's site is as it was before the inhibitor came. Further bonds, cross-links and reactions of a molecule's leftover ligands are left out, and only a few sorts of loss were searched. A form that has given off a by-product is assumed not to return, though on a hydroxylated oxide it might, by taking a neighbouring OH's proton.", "the_inhibitor's_fate": {"Ta(110)": {"note": "These leave out a possible way of decomposing, which wasn't searched.", "r²SCAN+rVV10": ["thins or decomposes", "thins or decomposes", "thins or decomposes"], "rev-vdW-DF2": ["thins or decomposes", "thins or decomposes", "thins or decomposes"], "optB88-vdW": ["thins or decomposes", "thins or decomposes", "thins or decomposes"]}, "SiO₂": {"r²SCAN+rVV10": ["stays", "stays", "is thinned by heat"], "rev-vdW-DF2": ["stays", "stays", "is thinned by heat"], "optB88-vdW": ["stays", "stays", "is thinned by heat"], "HSE06-D3(BJ)": ["stays", "stays", "is thinned by heat"], "ωB97M-V": ["stays", "stays", "is thinned by heat"]}}, "log10_of_the_precursor's_uptake_on_Ta(110)_over_that_on_SiO₂": {"without the inhibitor": {"r²SCAN+rVV10": [7.6, 8.0, "7.0 to 9.6"], "rev-vdW-DF2": [8.5, "7.9 to 9.6", "7.5 to 11.0"], "optB88-vdW": [4.5, "4.7 to 6.4", "4.8 to 8.3"], "spread": [4.0, 3.3, 2.7]}}, "at_250_C": {"the inhibitor": "By r²SCAN+rVV10, on Ta(110) the inhibitor thins or decomposes, and on SiO₂ it stays. On Ta(110) heat breaks up a better-held molecule of the layer in very roughly 10^-8 s (C₅H₁₄NSi* → CH₂* + C₄H₁₂NSi*, -0.9 eV), though its fragments may rejoin. What that leaves can differ from the calculated gap. On SiO₂ the inhibitor's own barrier is rough, as its top is no saddle. On SiO₂ heat removes a better-held molecule of the layer in very roughly 10^1 s (C₃H₉OSi* + H* → C₃H₁₀OSi, +2.2 eV), but that uses up the acidic H, and so only thins it. What that leaves can differ from the calculated gap. On SiO₂ one more molecule would still lower the free energy, by about 0.5 eV. On SiO₂ our full layer is denser than most measured trimethylsilyl layers on silica, so a real one may block far less.", "without the inhibitor": "By r²SCAN+rVV10, on Ta(110) the precursor binds by 8.3 eV and stays, and is assumed to be taken up at every collision, which is an upper limit, as any barrier on its way in is left out. On Ta(110) its bound state already has a bond far longer than in the gas, and so is partly reacted. On SiO₂ the precursor is taken up by reacting (O–H* + Ru(tmm)(CO)₃ → O–Ru(CO)₃(tmm·H)*), at about 10^-4 s⁻¹. Its calculated uptake is at least tenfold faster on Ta(110) by all 3 methods."}}}